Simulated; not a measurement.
{"formula": "W2MoSe6", "space_group": "P-6m2", "property": "point defect", "of": {"defect": "Nb on Mo's site"}, "method": {"name": "HSE06 supercell at one k-point, with the atoms held where r²SCAN+rVV10 left them after a search in PBEsol, and corrected for its size", "program": "VASP 6.6.1, with our DFT code for the band gap and the permittivities, and pydefect 0.10.1 for the correction"}, "notes": ["Charges from +1 to −1 were calculated, in a supercell of 81 atoms whose images lie 9.9 Å apart. There, at one mean-value k-point, away from Γ, VASP relaxed nine defect structures with PBEsol, and then, with r²SCAN+rVV10, the best at each charge that the defect held. A relaxation stops, often at its first step in the second functional, once it is predicted to gain under 4 meV more in the first or 8 meV in the second, and that gain is counted. One that runs out of steps may have up to 50 meV left. The size correction (after Kumagai and Oba) uses a static permittivity of 5.6 to 14.7 by axis.", "Where Nb has a partly filled d or f shell, its levels are less sure, since its structures and spins come from semilocal functionals, and a hybrid too can misplace such a shell.", "Each charge's spin was chosen at a k-point that splits degenerate levels, and in PBEsol unless another came close there, so a higher one may be the true one. Only the nearest neighbours are listed, so longer bonds may be left out.", "The remaining notes are on the crystal's structure and ground state.", "The gap in r²SCAN+rVV10 is typically 20 to 30% too narrow, by our tests."], "caution": "Some of these results are doubtful; see the notes after them.", "values": {"host_band_gap_eV": 1.53, "stable_charges": [0, -1], "transition_levels": [{"charges": "0/-1", "above_valence_band_eV": null, "below_conduction_band_eV": null}]}, "structure": {"cell": {"a": 3.301, "c": 20.302}, "sites": [["W", "2g", 0, 0, 0.3232], ["Mo", "1c", "1/3", "2/3", 0], ["Se", "2g", 0, 0, 0.0817], ["Se", "2h", "1/3", "2/3", 0.2412], ["Se", "2h", "1/3", "2/3", 0.4052]], "relaxed_in": "r²SCAN+rVV10", "starting_structure": "a calculated one from the Alexandria database"}, "ground_state": {"method": "r²SCAN+rVV10", "program": "our DFT code", "energy_above_hull_meV_per_atom": 11, "magnetic_order": "none"}, "notes_on_the_results": {"notes": ["VASP then ran HSE06 on two of the defect's structures and on the perfect cell, with the atoms held. Those are the states that were stable in r²SCAN or might become so, with any other spin that lay lowest in PBEsol but that neither of the two could hold, and the hybrid hasn't tested any other charge. The valence-band top is the perfect cell's highest level, moved by r²SCAN's step from its k-point to the true top, and the gap of 1.5 eV is HSE06's by our DFT code. These values leave out spin–orbit coupling, which narrows the ground state's gap by 0.08 eV.", "A carrier is widely spread in the hybrid. In so small a cell its exchange with itself and the size correction then make its level too deep, so that isn't settled. In our tests such acceptors came out 0.15 to 0.35 eV deeper than measured.", "As the Fermi level rises through the gap, the defect's charge goes from 0 to −1. (0/−1) isn't settled, and came out 0.21 eV above the valence-band top and 1.32 eV below the conduction-band bottom. No positive state was found to be stable in the gap.", "Counting from the valence-band top, the study from r²SCAN+rVV10's energies, in the same gap, has (0/−1) shallow, about 0.11 eV from the valence-band top by a hydrogen-like model.", "At a charge of 0, with one unpaired electron and 67% of the atoms' spin on seven Mo and one Nb, it has 6 Se at 2.57 Å, where Mo had 6 Se at 2.53 Å. At a charge of −1, it has 6 Se at 2.57 Å, where Mo had 6 Se at 2.53 Å.", "At a charge of 0 a carrier has a wide orbital, which in so small a cell gains up to 0.08 eV too much by exchange with itself, so it may be bound that much less.", "The remaining notes are on the crystal's structure and ground state.", "The crystal lies 11 meV per atom above another structure of this formula, one from our own calculations in space group Cmcm."], "on_the_method": {"known_error": "Only two deep acceptors' levels were checked, which were 0.06 and 0.13 eV deeper than measured."}}, "run_times": {"this_property": ["Our DFT code, r²SCAN single point, 2 runs (9 atoms): 13 s (98 k-points) and 17 s (242 k-points) on 4 vCPUs (AMD EPYC).", "Our DFT code, r²SCAN single point with band energies, 2 runs (9 atoms, 98 k-points): 18 s (bands at 23 k-points) and 23 s (bands at 47 k-points) on 4 vCPUs (AMD EPYC).", "Our DFT code, HSE06 single point with band energies (9 atoms, 128 k-points, bands at 3 k-points): 95 s on 16 vCPUs (Intel Xeon).", "Our DFT code, r²SCAN single point with band energies (9 atoms, 162 k-points, bands at 4 k-points): 18 s on 4 vCPUs (Intel Xeon).", "Our DFT code, r²SCAN DFPT Γ-point phonons, permittivity and Born charges with their ground state (9 atoms, 200 k-points, further k-points of its own for the field's response): 99 s on 16 vCPUs (Intel Xeon).", "pydefect, finite-size charge corrections, 9 runs: 2 to 3 s each on 4 vCPUs, summing to 20 s.", "Its runs, timed or not, include those on the perfect crystal, and the semilocal search for the defect's structures."]}}